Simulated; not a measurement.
{"formula": "RuS2", "space_group": "Pa-3", "property": "relaxed structure and ground state", "method": {"name": "r²SCAN", "program": "dft", "in_general": "The crystal is relaxed with density functional theory in a plane-wave PAW code, using r²SCAN, a meta-GGA functional, with spin. DFT starts from a learned potential's guess (PET-MAD or PET-OMat) where that lies near the starting structure, and from the starting structure too where the guess goes far. A few collinear magnetic orders are tried wherever a moment survives, and the relaxation keeps the starting symmetry unless such an order lowers it. All this is at 0 K, for perfectly ordered crystals, without zero-point energy, spin–orbit coupling, a Hubbard U or long-range dispersion forces."}, "values": {"volume_Å3_per_atom": 14.89, "density_g_per_cm3": 6.14, "formation_energy_eV_per_atom": -0.703, "cohesive_energy_eV_per_atom": 4.77, "band_gap_eV": 0.87, "least_direct_gap_eV": 1.14, "magnetic_order": "none"}, "structure": {"cell": {"a": 5.632}, "sites": [["Ru", "4a", 0, 0, 0], ["S", "8c", 0.3878, 0.3878, 0.3878]], "relaxed_in": "r²SCAN", "starting_structure": "a measured one from the Crystallography Open Database", "before_relaxation": {"space_group": "Pa-3", "cell": {"a": 5.611}, "sites": [["Ru", "4a", 0, 0, 0], ["S", "8c", 0.3883, 0.3883, 0.3883]]}}, "measured": ["Measured at an unlisted temperature: a = 5.611 Å (Lutz et al., Acta Crystallographica C, 1990; COD 9016356). The relaxed volume is 1.1% larger. In the measured cell, the relaxed fractional coordinates put every atom within 0.01 Å of its measured place."], "notes_on_the_results": {"notes": ["Relaxed RuS₂: space group Pa-3, 12 atoms in the primitive cell, 14.89 Å³ per atom, 6.14 g/cm³", "Neighbours: Ru has 6 S at 2.36 Å [RuS₆ octahedron, angles 86 to 94°]. S has 1 S at 2.19 Å and 3 Ru at 2.36 Å. The shortest Ru–Ru distance is 3.98 Å.", "Formation energy: −0.703 eV per atom, from hcp Ru (space group P6_3/mmc) and orthorhombic S₈ (space group Fddd).", "Cohesive energy: 4.77 eV per atom, from free atoms. The elements' own are Ru 6.30, S 2.95. The calculated values leave out spin–orbit coupling, which lowers the cohesive energy of this crystal by 0.08 eV per atom, to 4.69. That estimate has only the changes in the elements' own cohesive energies.", "Magnetism: no moments survive from a start with parallel spins.", "Band gap (r²SCAN): 0.87 eV, indirect, from a point near k = (0.45, 0, 0) to Γ. The least direct gap is 1.14 eV, at Γ. Here k is in the reciprocal axes of the conventional cell."]}, "run_times": {"this_calculation": ["r²SCAN single point, 3 runs (12 atoms): from 4 s (250 k-points) to 12 s (54 k-points, spin-polarised) on 4 vCPUs, summing to 24 s.", "r²SCAN relaxation (12 atoms, 5×5×5 k-mesh, 4 steps): 11 s on 4 vCPUs (AMD EPYC).", "r²SCAN single point with band energies, 3 runs (12 atoms, 128 k-points): from 3 s (bands at 7 k-points) to 7 s (bands at 59 k-points) on 4 vCPUs (AMD EPYC), summing to 14 s.", "Together these used 3.3 vCPU-minutes."]}}